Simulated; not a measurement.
{"formula": "WCo3", "space_group": "Pm-3m", "property": "plasma frequency and Fermi velocity", "method": {"name": "r²SCAN", "program": "The DFT code and BoltzTraP2 26.3.1", "known_error": "In our tests on 28 metals, its plasma frequencies missed the measured ones by 13% in the median and were mostly too high, most of all in the magnets Fe and FeSn, at 1.7 and 2.6 times the measured."}, "notes": ["BoltzTraP2 interpolated the bands from 168 irreducible k-points. The sums over the Fermi surface are at 300 K, without spin–orbit coupling. The plasma frequency is Drude's, unscreened. All electrons are taken to have one mean free path λ, which isn't calculated. Correlations that make electrons heavier are left out.", "These are the figures of the magnetic order that is given, and can change much with that order.", "The remaining notes are on the crystal's structure and ground state.", "r²SCAN puts the magnetic metals Cr, Fe and Co too low in energy beside many of their compounds, so one that has been made can seem unstable, most of all where that element is among its competing phases.", "r²SCAN can give a metal moments that are too large, or that the real one lacks, and can choose the wrong order."], "structure": {"cell": {"a": 3.565}, "sites": [["W", "1a", 0, 0, 0], ["Co", "3c", 0, 0.5, 0.5]], "relaxed_in": "r²SCAN", "starting_structure": "a calculated one from the Open Quantum Materials Database"}, "values": {"plasma_frequency_eV": 3.45, "rms_fermi_velocity_1e5_m_per_s": 3.98, "resistivity_times_mean_free_path_1e-16_ohm_m2": 19.5, "spin_polarisation_of_current_percent": -10}, "ground_state": {"method": "r²SCAN", "program": "dft", "energy_above_hull_meV_per_atom": 147, "magnetic_order": "ferromagnetic"}, "notes_on_the_results": {"notes": ["The mean plasma frequency is 2.31 eV for the majority spin and 2.56 eV for the minority spin, which add in squares. In these sums the two spins have 0.10 and 0.23 states per eV and atom, with root-mean-square velocities of 4.86 and 3.53 × 10⁵ m/s. With one relaxation time, the current's spin polarisation is 10%, in favour of the minority spin.", "The remaining notes are on the crystal's structure and ground state.", "Another structure of this formula, a measured one (COD 1524836) in space group P6_3/mmc, lies 59 meV per atom below the crystal."]}, "run_times": {"this_property": ["r²SCAN single point with band energies, 3 runs (4 atoms, 5,488 k-points, spin-polarised): from 12 s (bands at 70 k-points) to 16 s (bands at 320 k-points) on 4 vCPUs (AMD EPYC), summing to 42 s.", "BoltzTraP2, band interpolation and Boltzmann transport, 2 runs (4 atoms, 13 bands): 15 s (70 irreducible k-points) and 17 s (168 irreducible k-points) on 4 vCPUs (Intel Xeon).", "Together these used 4.9 vCPU-minutes."]}}